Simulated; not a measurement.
{"formula": "Sr2MgP2", "space_group": "Cmc2_1", "property": "electronic permittivity and Born charges", "method": {"name": "HSE06 perturbation theory, with the ions held, on the structure from r²SCAN+rVV10", "program": "dft", "known_error": "In our tests of HSE06 on 19 crystals without moments, the electronic permittivity was typically 2% from the measured one, and at worst 35% too low."}, "notes": ["The indices and the reflectance, at normal incidence, hold well below the gap and above the vibrations, and the polarisability is by Clausius and Mossotti's relation. A single permittivity is a mean over directions, and the single index and the reflectance follow from the mean electronic permittivity. The principal indices are listed lowest first, and the birefringence is their spread.", "Tensors have x along a and y in the plane of a and b, and a Born tensor is that of the atom at its site's listed position, with a row for each direction of the field. An element's sites are numbered in the structure's order.", "The structure's stability wasn't tested in HSE06.", "The remaining notes are on the crystal's structure and ground state.", "The gap in r²SCAN+rVV10 is typically 20 to 30% too narrow, by our tests."], "values": {"electronic_permittivity": 6.75, "refractive_index": 2.6, "principal_refractive_indices": [2.57, 2.61, 2.615], "birefringence": 0.044, "reflectance_below_the_gap": 0.197, "electronic_polarisability_Å3_per_formula_unit": 20.9, "electronic_permittivity_tensor": [[6.81, 0, 0], [0, 6.61, 0], [0, 0, 6.84]], "born_charges_e": [{"site": "Sr1", "mean": 2.09, "tensor": [[2.24, 0, 0], [0, 1.61, -0.11], [0, -0.13, 2.42]]}, {"site": "Sr2", "mean": 2.32, "tensor": [[2.25, 0, 0], [0, 2.78, -0.45], [0, -0.45, 1.94]]}, {"site": "Mg", "mean": 1.72, "tensor": [[1.93, 0, 0], [0, 1.55, -0.05], [0, 0.12, 1.69]]}, {"site": "P1", "mean": -3.05, "tensor": [[-3.26, 0, 0], [0, -3.09, -0.17], [0, -0.05, -2.79]]}, {"site": "P2", "mean": -3.09, "tensor": [[-3.16, 0, 0], [0, -2.84, 0.42], [0, 0.18, -3.26]]}]}, "structure": {"cell": {"a": 4.321, "b": 16.373, "c": 7.532}, "sites": [["Sr", "4a", 0, 0.0386, 0], ["Sr", "4a", 0, 0.2038, 0.3342], ["Mg", "4a", 0, 0.4052, 0.1474], ["P", "4a", 0, 0.1706, 0.7289], ["P", "4a", 0, 0.4415, 0.7992]], "relaxed_in": "r²SCAN+rVV10", "starting_structure": "a calculated one, made by putting other elements into a structure from the Materials Project or the Crystallography Open Database and relaxing it with the learned potential PET-OMat"}, "ground_state": {"method": "r²SCAN+rVV10", "program": "dft", "energy_above_hull_meV_per_atom": 0, "magnetic_order": "none"}, "run_times": {"this_property": ["HSE06 single point (10 atoms, 24 k-points): 10 s on 16 vCPUs (AMD EPYC).", "HSE06 DFPT permittivity and Born charges with their ground state (10 atoms, 24 k-points, further k-points of its own for the field's response): 5.6 min on 16 vCPUs (AMD EPYC).", "Together these used 92 vCPU-minutes."]}}